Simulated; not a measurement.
{"formula": "Ta5Cr4Ru", "space_group": "P4/mmm", "property": "optical response and colour of a metal", "method": {"name": "r²SCAN", "program": "dft", "known_error": "In our tests on 21 metals, its reflectance near 633 nm missed the measured one by 4 percentage points in the median, but by 19 to 28 in copper, TiN and AuAl₂, and in an earlier test by 38 in VN."}, "notes": ["The spectrum is that of independent particles, without local fields or spin–orbit coupling. The free electrons' damping isn't calculated, but taken as 0.1 eV. The transitions between bands are smeared by 0.1 eV, and their lifetimes, which would smooth peaks and dips, are left out.", "A reflectance is a flat surface's at normal incidence, and the colour is that of its mirror reflection in daylight. They and ε are means over polarisations. The film is free-standing and has that mean ε, and the sunlight is AM1.5G. The sphere is far smaller than the wavelength, and a value for a range is a mean over photon energy.", "These are the figures of the magnetic order that is given, and can change much with that order. The plasma energy and colour can be far off if the moments are false.", "The lowest plasmon is taken as the first energy at which ε₁ rises through zero with an ε₂ under 2, or under 5 if that zero is sharp. The strongest peak of energy loss can lie far higher. Over 8 eV ε₁ often grazes zero, so the plasmon can be many eV wide, and another zero could have counted. Its energy hasn't been tested against measurement.", "The remaining notes are on the crystal's structure and ground state.", "r²SCAN puts the magnetic metals Cr, Fe and Co too low in energy beside many of their compounds, so one that has been made can seem unstable, most of all where that element is among its competing phases.", "r²SCAN can give a metal moments that are too large, or that the real one lacks, and can choose the wrong order."], "caution": "The crystal's structure or ground state is in some doubt; see the notes after the results.", "structure": {"cell": {"a": 3.095, "c": 15.612}, "sites": [["Ta", "1a", 0, 0, 0], ["Ta", "2g", 0, 0, 0.1998], ["Ta", "2g", 0, 0, 0.3952], ["Cr", "2h", 0.5, 0.5, 0.1002], ["Cr", "2h", 0.5, 0.5, 0.2992], ["Ru", "1d", 0.5, 0.5, 0.5]], "relaxed_in": "r²SCAN", "starting_structure": "a calculated one from the Alexandria database"}, "values": {"unscreened_plasma_energy_of_free_electrons_eV": 4.6, "least_unscreened_plasma_energy_over_polarisations_eV": 3.33, "polarisation_of_plasmon_and_onset": "across c", "lowest_plasmon_eV": 22.65, "interband_onset_eV": null, "reflectance_percent": {"450 nm": 55, "550 nm": 54, "633 nm": 54, "650 nm": 54}, "permittivity_at_633_nm": {"ε1": 7.9, "ε2": 25}, "interband_ε2": {"0.5 eV": 47, "0.75 eV": 57, "1 eV": 40, "1.25 eV": 29, "1.5 eV": 26, "2 eV": 25, "3 eV": 24, "5 eV": 14}, "colour_CIELAB": {"L*": 78, "a*": 0, "b*": -1, "C*": 1}, "sunlight_absorbed_by_an_opaque_piece_percent": 41, "daylight_through_a_10_nm_film_percent": 17, "width_of_hyperbolic_range_eV": 0.0, "absorption_of_a_small_sphere_in_water_um2_per_um3": {"400 to 700 nm": 9.1, "700 to 1350 nm": 4.7}, "mean_interband_ε2_from_800_to_2500_nm": 39}, "ground_state": {"method": "r²SCAN", "program": "dft", "energy_above_hull_meV_per_atom": 69, "magnetic_order": "antiferromagnetic", "kind_of_order_is_decided_in_this_method": false}, "notes_on_the_results": {"notes": ["The free electrons' plasma energy is 4.60 eV (5.1 across c and 3.3 along c). The plasmon is given for light polarised across c, where the crystal conducts best. That polarisation's ε₁ first rises through zero at 1.24 eV, but with an ε₂ of 30 that is too damped to count as a plasmon. The lowest zero that is sharp, or has little loss, is the plasmon at 22.65 eV.", "For light polarised across c, the ε₂ of the transitions between bands is already over 1 at 0.3 eV, the lowest energy that is looked at, so no onset is given. A clear window, in which it stays under 1 just above the plasmon, is looked for only where the plasmon lies under 5 eV.", "At 633 nm, depending on the polarisation, it reflects 55% across c and 52% along c, a contrast of 3 points.", "The absorption of a small sphere of it in water has no strong, clear peak between 0.5 and 5 eV, but rises to 37 μm² per μm³ by 5 eV. The sphere's plasmon needs ε₁ near −3.5 and a small ε₂.", "From 1.25 eV to 1.53 eV, ε₁ is negative for one polarisation and positive for another, and that is the widest of several such stretches. But to count as hyperbolic it has to be larger in size than ε₂ in both, and no such range is 0.05 eV wide. Within that stretch it comes nearest at 1.31 eV, where ε is 1.5 + 27i across c and −1.4 + 31i along c.", "The remaining notes are on the crystal's structure and ground state.", "The magnetic order is undecided, since the lowest states are too close to rank with confidence."]}, "run_times": {"this_property": ["r²SCAN single point with independent-particle optics (10 atoms, 576 k-points, 288-point k-mesh for the optics, 166 bands, k·p interpolation between the k-points, spin-polarised): 5.5 min on 4 vCPUs (AMD EPYC)."]}}